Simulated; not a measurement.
{"formula": "Sc5Bi3", "space_group": "Pnma", "property": "vacancy", "of": {"defect": "Sc vacancy", "site": ["Sc", "4c", 0.231, 0.25, 0.324], "charge": 0}, "method": {"name": "r²SCAN supercell, relaxed in a fixed cell", "program": "dft", "known_error": "In 25 pure metals the vacancy's energy was 0.3 eV from the measured one on average and up to 1.1 eV off; no alloy or metallic compound was checked, and of magnetic compounds only two oxides, whose O vacancies were 0.3 and 0.9 eV too high."}, "notes": ["It is in a ferromagnetic supercell of 64 atoms that repeats every 11.9 Å.", "In the compound the chemical potential of Sc is at most its element's, and wherever it is lower, the vacancy costs less by as much.", "An element's sites are numbered in the order in which the structure lists them.", "The values leave out spin–orbit coupling."], "caution": "The crystal's structure or ground state is in some doubt; see the notes after the results.", "structure": {"cell": {"a": 11.322, "b": 8.936, "c": 7.814}, "sites": [["Sc", "4c", 0.006, 0.25, 0.0207], ["Sc", "4c", 0.231, 0.25, 0.324], ["Sc", "4c", 0.2878, 0.25, 0.8393], ["Sc", "8d", 0.065, 0.0645, 0.6932], ["Bi", "4c", 0.4746, 0.25, 0.0982], ["Bi", "8d", 0.1755, 0.5091, 0.064]], "relaxed_in": "r²SCAN", "starting_structure": "a calculated one from the Materials Project"}, "values": {"formation_energy_with_its_atom_put_in_its_element_eV": 1.03, "the_same_with_no_atom_moved_eV": 1.11, "element_as": "hcp Sc (space group P6_3/mmc, ferromagnetic in r²SCAN, unlike the real metal; the moments lower that metal by about 40 meV per Sc atom)", "change_of_net_moment_muB": 0.0}, "ground_state": {"method": "r²SCAN", "program": "dft", "energy_above_hull_meV_per_atom": 0, "magnetic_order": "ferromagnetic", "kind_of_order_is_decided_in_this_method": false}, "notes_on_the_results": {"notes": ["Of the sites that DFT relaxed, the cheapest is Sc2.", "Relaxing moves the nearest atoms: 6 Bi by between 0.16 Å inwards and 0.06 Å outwards; 2 Sc by 0.06 Å inwards on average.", "A learned potential (PET-OMat) gave DFT its first guesses, and found no other low minimum by pushing the atoms around this vacancy. Also relaxed: Sc1, 0.07 eV higher (its largest move is Sc's 0.17 Å); Sc4, 0.13 eV higher (its largest move is Bi's 0.21 Å); Sc3, 0.17 eV higher (its largest move is Bi's 0.24 Å). Part of that comparison is only on the relaxation's coarser k-points.", "The remaining notes are on the crystal's structure and ground state.", "The magnetic order is undecided, since the lowest states are too close to rank with confidence. DFT often gives a metal weak moments that the real one lacks, so this one's may not be real."]}, "run_times": {"this_property": ["The learned potential PET-OMat, relaxations of a supercell with a vacancy (63 atoms, 4 defect positions): 34 s on 16 vCPUs (AMD EPYC).", "r²SCAN relaxation in a fixed cell, 5 runs (16 k-points, spin-polarised): from 3.3 min to 5.0 min (both of those: 63 atoms, 4 steps) on 16 vCPUs (AMD EPYC), summing to 21 min.", "r²SCAN single point, 9 runs (spin-polarised): from 46 s (32 atoms, 32 k-points) to 39 min (63 atoms, 96 k-points) on 16 vCPUs (AMD EPYC), summing to 82 min.", "Together these used 28 vCPU-hours.", "Its runs, timed or not, include those on the perfect crystal, but not any shared ones behind its element's energy."]}}